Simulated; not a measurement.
{"what": "Modifying a surface, as before an etch: added F, on bare GaAs(110)", "coverage": "12 F atoms in the cell, which is 8.9 per nm², or 2 for each (1×1) cell of the unreconstructed face", "series": "The coverage changes, through 2, 4, 6, 8, 12, 16, 18, 24 and 30 in the cell.", "method": "Plane-wave PAW DFT in our DFT code, with a smooth cutoff centred on 570 eV, a Γ-centred 3×3 mesh, a dipole correction, and Gaussian smearing of 0.02 eV, extrapolated to zero. Slabs and gases were relaxed in r²SCAN+rVV10. RPBE, rev-vdW-DF2 and HSE06 are single points on the r²SCAN+rVV10 structures and lattice, and of those only rev-vdW-DF2 has dispersion. The cell keeps the untreated lattice, so a modified layer can be strained. Energies have no zero-point, thermal or spin–orbit terms, and none is a barrier. Each slab's energy had a search for lower electronic states, spin-polarised ones included (a lighter one in HSE06). Each gas is the lowest of a few shapes, in each functional's own lowest spin, which needn't be the measured ground state.", "starting_surface": "Ga₃₀As₃₀, over 135.3 Å². The slab was cut from the bulk crystal, with 5 atomic layers and a bare, relaxed back. The lowest 2 are held.", "search": "Basin hopping with short anneals, on the learned potentials PET-MAD-XS and PET-MAD-S (1.6), which have no spin, tried 16,260 structures, with the added atoms on the surface, in its bonds and beneath it. From the lowest, 400 more were tried on another learned potential. The lowest structures on like materials, at a lower coverage (repeated at other sites), at a neighbouring coverage (after a further search) and with other added elements were also tried here, first on a learned potential. The structure shown was missed by this coverage's own search, and found by a further search from a neighbouring coverage's lowest. The surface's own atoms could move, but none was added or lost. A structure didn't count if a molecule had come off, if two like added atoms had bonded, if one lay among the held atoms, or if it stood over 6 Å above the starting top. DFT calculated 24 of them and relaxed 19, with PET-MAD-S choosing the optimiser's steps. The lowest in this cell needn't be the real surface's form, nor one that it can reach.", "known_errors": "This kind's check against measurements passed for structures, and missed for energies and levels. In r²SCAN+rVV10, 25 bond lengths of adatoms on metals, Si and Ge were off by a mean 1.3% (0.03 Å), and the commonest site was right in all 30 layers, though for I on Ni(100) the lowest structure was a rebuilt one, and not the measured overlayer. It overbound H, O, Cl and I on metals by a mean 12% of the bond to the free atom (0.41 eV in 14 cases, against a mark of 8%), and by 28% in the four with a halogen. On those 14, rev-vdW-DF2 erred by 12% and RPBE by 5%. They take the lowest calculated coverage, which can be below the measured one. In r²SCAN+rVV10, eight changes of a work function, ionisation energy or electron affinity were off by a mean 38% (0.51 eV, against a mark of 25%), and 11 of 12 measured signs were right. The largest error was 87% (2.6 eV), for O on diamond, where the search found a rebuilt layer that the real surface needn't have. No binding energy was checked on a semiconductor. Against nine measured enthalpies of reactions among main-group gases, the bare electronic energies were off by a mean 2% (0.16 eV) in r²SCAN+rVV10, 8% in RPBE, 5% in rev-vdW-DF2 and 2% in HSE06. Against four of tungsten's fluorides, which also lack spin–orbit coupling, r²SCAN+rVV10 overbound by a mean 7% (0.9 eV). Removal energies haven't been checked against measurements, and aren't etch rates. They can jump by several eV between coverages, with how well the hole heals. Of about 1,600 whose remaining atoms another calculation also reached, a fifth were over 10% lower with the rest in its lowest known form. RPBE's removal energies can be far below the others'. In one test each on Si, TiN and HfO₂, relaxing the slabs in RPBE at its own volume raised them by 1, 5 and 19% (up to 0.65 eV), which closed under a fifth of that difference. A second search, twice as hard and from another seed, ended over 0.05 eV a cell above or below the first in 3 of 78 plain overlayers, and in 33 of 76 rebuilt layers. Those 33 differed by a median 3% of the mean reaction energy (0.04 eV), and four by over 10%. On the same structures and one k-point, VASP differed from our DFT code by a mean 0.7% in both 173 reaction energies (0.01 eV) and 100 removal energies (0.03 eV). Lower structures can still have been missed. A rebuilt layer's shift of levels depends on the structure that its search ended in, which all the methods share. In 76 such layers a second search moved it by a mean 22% (0.24 eV) in r²SCAN+rVV10, and by up to 2 eV, with a change of sign. It moved 78 plain overlayers' shifts by a mean 4%, and seven of those by 0.05 to 0.5 eV.", "lowest_structure_in_r²SCAN+rVV10": "Back bonds broken in the cell: 12. Added atoms that lie beneath a neighbour: 4. Atoms other than H, N, O, S and halogens that lie over 1.2 Å from the starting places that they best match: 3 As (up to 3.5 Å) and 3 Ga (up to 6.6 Å; 1 lifted by over 1.5 Å, and at most 2.5). New bonds among the surface's own atoms: 6 As–As.", "reaction_energies_eV (negative is downhill)": [{"reaction": "1/2 F₂(g) → F(surface)", "mean_from_the_starting_surface": {"r²SCAN+rVV10": -3.55, "RPBE": -3.06, "rev-vdW-DF2": -3.32, "HSE06": -3.36}, "methods_on_its_sign": "they agree", "mean_from_8_to_12_in_the_cell": {"r²SCAN+rVV10": -3.44, "RPBE": -2.77, "rev-vdW-DF2": -3.14, "HSE06": -3.18}}, {"reaction": "F(g) → F(surface)", "mean_from_the_starting_surface": {"r²SCAN+rVV10": -4.41, "RPBE": -4.04, "rev-vdW-DF2": -4.5, "HSE06": -4.14}, "methods_on_its_sign": "they agree"}, {"reaction": "HF(g) → F(surface) + 1/2 H₂(g)", "mean_from_the_starting_surface": {"r²SCAN+rVV10": -0.74, "RPBE": -0.36, "rev-vdW-DF2": -0.61, "HSE06": -0.46}, "methods_on_its_sign": "they agree"}], "taking_off_an_atom": {"about": "The energy to take one atom of the surface into the gas, alone or with ligands from within 5 Å. PET-MAD-S ranked up to 12 unlike atoms that have enough within that reach, mostly with only their own and the nearest others, and DFT relaxed what the easiest of those left behind. That had no further search, so each value is an upper bound on its reaction's energy in this cell. A lone atom was taken from a modified site. Bonds and moves are net changes, since a like atom can drop into the hole. Only these products were tried.", "from_this_surface": [{"leaves_as": "GaF₂(g)", "its_unpaired_electrons_in_r²SCAN+rVV10": 1, "energy_eV": {"r²SCAN+rVV10": 3.97, "RPBE": 2.51, "rev-vdW-DF2": 3.34, "HSE06": 3.51}, "methods_on_the_sign": "they agree", "bonds_cut": {"As–Ga": 1, "Ga–F": 1}, "its_ligands": "It had 2 of its 2 ligands already.", "atoms_tried": 7, "largest_move_of_the_rest_Å": 0.46, "doubts": ["Some of these results are doubtful; see the notes after them."], "notes_on_the_results": {"doubts": ["It has little or no gap in r²SCAN+rVV10, and the mesh was chosen for a slab with one."]}}, {"leaves_as": "GaF₃(g)", "its_unpaired_electrons_in_r²SCAN+rVV10": 0, "energy_eV": {"r²SCAN+rVV10": 2.71, "RPBE": 1.1, "rev-vdW-DF2": 2.11, "HSE06": 1.95}, "methods_on_the_sign": "they agree", "bonds_cut": {"As–Ga": 1, "Ga–F": 1}, "its_ligands": "It had 3 of its 3 ligands already.", "atoms_tried": 7, "largest_move_of_the_rest_Å": 0.44}, {"leaves_as": "AsF₃(g)", "its_unpaired_electrons_in_r²SCAN+rVV10": 0, "energy_eV": {"r²SCAN+rVV10": 3.61, "RPBE": 2.21, "rev-vdW-DF2": 2.95, "HSE06": 2.96}, "methods_on_the_sign": "they agree", "bonds_cut": {"As–As": 2, "As–Ga": 1, "Ga–F": 5}, "net_bonds_gained_by_the_rest": {"Ga–Ga": 1, "Ga–F": 1, "As–Ga": 1}, "its_ligands": "It had none of its 3 ligands, and took 3 from other atoms.", "atoms_tried": 6, "largest_move_of_the_rest_Å": 1.88}], "from_the_starting_surface": [{"leaves_as": "Ga(g)", "its_unpaired_electrons_in_r²SCAN+rVV10": 1, "energy_eV": {"r²SCAN+rVV10": 5.01, "RPBE": 3.89, "rev-vdW-DF2": 4.36, "HSE06": 4.7}, "methods_on_the_sign": "they agree", "bonds_cut": {"As–Ga": 3}, "net_bonds_gained_by_the_rest": {"As–As": 1}, "atoms_tried": 2, "largest_move_of_the_rest_Å": 1.27}]}, "the_modified_layer": {"about": "All in r²SCAN+rVV10, as means over each group. For the surface's own atoms, two numbers are the values before and after the modification. Bonds are judged by distance. A back bond joins two of the starting surface's atoms, other than H and terminal groups, and counts as broken once it's 25% longer or another atom has gone into it. ICOHP (more negative for a stronger covalent bond, and not a bond energy) and the bond order ICOBI come from our DFT code's own, still provisional projection, and compare only between bonds of the same elements. Bader's charges are left out where their basins are in doubt. Löwdin's depend on the projection, and show only trends.", "added_atoms": [{"atoms": "4 F, bonded to 2 Ga, with at least one of those over 0.6 Å above it", "height_over_those_Å": -0.12, "Bader_charge_e": -0.78, "Löwdin_charge_e": -0.45, "F–Ga": {"length_Å": 1.924, "range_Å": [1.85, 2.02], "ICOHP_eV": -4.32, "ICOBI": 0.39}}, {"atoms": "4 F, bonded to 2 Ga", "height_over_those_Å": 0.61, "Bader_charge_e": -0.76, "Löwdin_charge_e": -0.44, "F–Ga": {"length_Å": 1.91, "range_Å": [1.87, 1.96], "ICOHP_eV": -4.51, "ICOBI": 0.4}}, {"atoms": "4 F, bonded to 1 Ga", "height_over_those_Å": 1.02, "Bader_charge_e": -0.73, "Löwdin_charge_e": -0.49, "F–Ga": {"length_Å": 1.746, "range_Å": [1.72, 1.79], "ICOHP_eV": -7.0, "ICOBI": 0.69}}], "lowest_and_highest_added_atom_over_the_starting_top_Å": [-1.07, 3.55], "mean_distance_to_the_nearest_like_added_atom_Å": {"F": 2.64}, "the_surface's_atoms": [{"atoms": "3 Ga, bonded to 1 F of the added atoms", "rise_Å": -0.08, "Bader_charge_e": [0.71, 0.98], "change_of_Löwdin_charge_e": 0.25, "back_bonds_an_atom": {"before": 3.7, "kept": 3.0, "broken": 0.7}, "kept_back_bonds": {"to": "As", "length_Å": [2.445, 2.433], "ICOHP_eV": [-5.08, -5.2], "ICOBI": [0.837, 0.842]}}, {"atoms": "1 Ga, bonded to 2 F of the added atoms", "rise_Å": 0.33, "Bader_charge_e": [0.68, 1.18], "change_of_Löwdin_charge_e": 0.4, "back_bonds_an_atom": {"before": 3.0, "kept": 2.0, "broken": 1.0}, "kept_back_bonds": {"to": "As", "length_Å": [2.415, 2.402], "ICOHP_eV": [-5.4, -5.65], "ICOBI": [0.914, 0.912]}}, {"atoms": "2 Ga, bonded to 3 F of the added atoms", "rise_Å": 0.82, "Bader_charge_e": [0.68, 1.68], "change_of_Löwdin_charge_e": 0.81, "back_bonds_an_atom": {"before": 3.0, "kept": 1.0, "broken": 2.0}, "kept_back_bonds": {"to": "As", "length_Å": [2.415, 2.384], "ICOHP_eV": [-5.4, -5.71], "ICOBI": [0.914, 0.876]}}, {"atoms": "1 Ga, bonded to 4 F of the added atoms", "rise_Å": 1.11, "Bader_charge_e": [0.68, 1.65], "change_of_Löwdin_charge_e": 0.77, "back_bonds_an_atom": {"before": 3.0, "kept": 1.0, "broken": 2.0}, "kept_back_bonds": {"to": "As", "length_Å": [2.417, 2.394], "ICOHP_eV": [-5.55, -5.99], "ICOBI": [0.987, 0.948]}}, {"atoms": "1 lifted Ga, bonded to 5 F of the added atoms", "rise_Å": 2.51, "Bader_charge_e": [0.68, 2.17], "change_of_Löwdin_charge_e": 1.19, "back_bonds_an_atom": {"before": 3.0, "kept": 0.0, "broken": 3.0}}], "broken_back_bonds_in_the_cell": 12}, "levels_eV": {"about": "The edges are the highest filled and lowest empty levels on the mesh, from the vacuum over the top face. The whole slab's are often states of its untreated back, so the upper half's take only levels with a third or more of their weight above about the starting slab's middle, and can jump by 1 eV or more as a level crosses that share. They are a thin slab's, which may be surface states, and aren't the bulk's ionisation energy or electron affinity.", "edges": {"r²SCAN+rVV10": {"before": {"whole_slab": [-5.17, -4.08], "upper_half": [-5.17, -4.08]}, "after": {"whole_slab": [-6.52, -5.24], "upper_half": [-6.52, -5.2]}}, "HSE06": {"before": {"whole_slab": [-5.33, -3.91], "upper_half": [-5.33, -3.91]}, "after": {"whole_slab": [-6.75, -5.11], "upper_half": [-6.75, -5.03]}}}, "rise_of_the_vacuum_level_over_the_held_atoms'_potential": {"r²SCAN+rVV10": 1.29, "RPBE": 1.27, "rev-vdW-DF2": 1.29, "HSE06": 1.37}}, "other_structures": {"others_that_r²SCAN+rVV10_relaxed_to_within_0.01_to_0.2_eV_a_cell": 1, "some_with_other_sites_or_bonds (which needn't be the next lowest)": [{"r²SCAN+rVV10_energy_above_this_one_eV_a_cell": 0.36, "added_atoms": "5 F bonded to 2 Ga; 4 F bonded to 2 Ga, with at least one of those over 0.6 Å above it; 3 F bonded to 1 Ga. Broken bonds of the surface's own: 13. New ones: 7."}, {"r²SCAN+rVV10_energy_above_this_one_eV_a_cell": 0.69, "added_atoms": "6 F bonded to 2 Ga; 4 F bonded to 2 Ga, with at least one of those over 0.6 Å above it; 2 F bonded to 1 Ga. Broken bonds of the surface's own: 15. New ones: 9."}]}, "structure": {"about": "Relaxed in r²SCAN+rVV10, in Cartesian Å, and without its 36 deepest atoms.", "cell": [[11.98, 0.0, 0.0], [0.0, 11.295, 0.0], [0.0, 0.0, 28.0]], "added": ["F 9.11 3.76 14.01", "F 9.87 1.73 12.33", "F 2.69 7.63 12.27", "F 8.16 5.07 11.80", "F 1.13 10.03 11.40", "F 10.69 4.12 11.36", "F 1.04 5.53 11.23", "F 8.16 2.70 11.02", "F 10.44 10.87 11.01", "F 0.53 1.42 10.21", "F 1.83 7.42 9.51", "F 9.91 1.56 9.39"], "others": ["Ga 9.19 3.57 12.30", "Ga 2.65 6.49 10.96", "Ga 9.03 0.87 10.90", "As 10.07 7.35 10.51", "As 7.11 10.80 10.48", "As 4.56 5.16 10.45", "As 5.95 7.20 10.43", "As 5.65 1.47 10.28", "Ga 0.18 10.96 10.26", "Ga 11.46 5.45 10.12", "Ga 8.06 6.05 10.12", "As 3.45 0.47 9.89", "Ga 2.37 2.39 8.46", "Ga 9.95 8.39 8.34", "As 8.02 4.28 8.33", "As 0.22 4.02 8.31", "Ga 5.93 8.38 8.30", "As 7.90 9.86 8.28", "Ga 6.07 2.77 8.24", "As 4.08 4.21 8.24", "As 3.96 9.99 8.23", "As 11.90 9.89 8.15", "Ga 10.04 2.95 8.03", "Ga 1.96 8.63 8.00"]}, "run_times": ["r²SCAN+rVV10 relaxation of the starting surface in our DFT code, with other functionals' single points (60 atoms): 781 s on 16 vCPUs (AMD EPYC).", "r²SCAN+rVV10 relaxations of a gas in our DFT code, with other functionals' single points, 8 runs (1 to 4 atoms): 29 to 1,851 s each on 8 vCPUs (AMD EPYC, AMD EPYC 9755, Intel Xeon).", "relaxations with the treatment undone, on the learned potential PET-MAD-S (1.6): 21 s on 16 vCPUs (AMD EPYC 9755).", "r²SCAN+rVV10 relaxations of the surfaces that products leave behind, in our DFT code, with other functionals' single points (59 atoms): 2,454 s on 16 vCPUs (AMD EPYC).", "HSE06 single points in our DFT code, from r²SCAN+rVV10's states (60 atoms): 89 s on one H200.", "basin hopping on the learned potentials PET-MAD-XS and PET-MAD-S (1.6), 5 runs (72 atoms): 1,247 to 3,316 s each on 16 vCPUs (AMD EPYC, Intel Xeon).", "random changes to structures, with no calculation, 2 runs: 3 to 4 s each on 4 vCPUs (AMD EPYC).", "relaxations with a learned potential, and not DFT, 7 runs (72 atoms): 1 to 29 s each on one shared H100.", "r²SCAN+rVV10 relaxations of a coverage's candidates in our DFT code, with other functionals' single points, 2 runs (72 atoms): 2,293 to 4,488 s each on 16 vCPUs (AMD EPYC, Intel Xeon).", "r²SCAN+rVV10 relaxations of the surfaces that products leave behind, in our DFT code, with other functionals' single points (69 atoms): 5,488 s on 32 vCPUs (AMD EPYC).", "HSE06 single points in our DFT code, from r²SCAN+rVV10's states (69 atoms): 178 s on one H100.", "a look for atoms to remove, on the learned potential PET-MAD-S (1.6): 51 s on 32 vCPUs (AMD EPYC 9755)."]}